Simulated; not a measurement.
{"formula": "C7H10O5", "space_group": "P1", "property": "orbital make-up of the electronic states", "method": {"name": "r²SCAN+rVV10, with Löwdin's projections of the states", "program": "our DFT code", "known_error": "In our tests on 61 crystals, our DFT code and VASP agreed within 0.05 eV on a centre and 1 point on a share nine times in ten, but another choice of orbitals often changes a share by 10 to 60% of itself, and typically moves a centre by 0.1 eV, or by 0.3 for an early metal's d and 0.7 for a metal's p."}, "notes": ["Our DFT code projects the states on free atoms' orbitals, made orthogonal by Löwdin's method, and our own script averages over energy, so counts and shares are approximate.", "A shell's centre is the mean energy of the middle 80% of its filled states, over all its element's atoms, and its marks are the means around their 10% and 90% points. Its count includes its share of the bonds, so a formally empty shell has one too.", "What a shell has below the lowest energy that is counted, as in the 2s bands of N, O and F, is left out, so its count can be short.", "Energies are from the valence-band top, and states are counted down to −12 eV. A shell may have gaps between its marks, so its centre is a mean and needn't be a level. Weight in a distant band can pull a mark far out, and the centre too.", "The shares of the highest filled and the lowest empty state are means over any states that are degenerate with them. Those within 0.3 eV can differ, since a flatter band nearby can outweigh that state.", "The rest of the states lies in shells that aren't named, such as most elements' outer s, or in no orbital, as between the atoms.", "The remaining notes are on the crystal's structure and ground state.", "In a crystal of molecules, the gap in r²SCAN+rVV10 was typically 35 to 45% narrower than by G₀W₀ in our tests."], "structure": {"cell": {"a": 5.027, "b": 5.33, "c": 7.27, "alpha": 95.55, "beta": 104.21, "gamma": 103.14}, "sites": [["C", "1a", 0, 0, 0], ["C", "1a", 0.0713, 0.1144, 0.4538], ["C", "1a", 0.1739, 0.887, 0.5253], ["C", "1a", 0.6679, 0.556, 0.8632], ["C", "1a", 0.83, 0.9802, 0.2674], ["C", "1a", 0.8884, 0.7138, 0.2175], ["C", "1a", 0.9296, 0.7074, 0.0173], ["H", "1a", 0.0397, 0.7821, 0.6057], ["H", "1a", 0.1064, 0.626, 1.0059], ["H", "1a", 0.2282, 0.0881, 0.0607], ["H", "1a", 0.2357, 0.4388, 0.3688], ["H", "1a", 0.395, 0.9429, 0.6122], ["H", "1a", 0.5511, 0.4011, 0.5945], ["H", "1a", 0.6211, 0.9638, 0.2912], ["H", "1a", 0.7223, 0.5482, 0.2286], ["H", "1a", 0.9362, 0.0412, 0.8538], ["H", "1a", 0.9966, 0.2202, 0.5588], ["O", "1a", 0.1545, 0.7204, 0.3518], ["O", "1a", 0.3005, 0.2852, 0.4087], ["O", "1a", 0.4266, 0.5114, 0.8781], ["O", "1a", 0.7309, 0.4823, 0.7022], ["O", "1a", 0.8406, 0.1122, 0.1077]], "relaxed_in": "r²SCAN+rVV10", "starting_structure": "a measured one from the Crystallography Open Database"}, "values": {"filled_shells": {"C 2p": {"electrons_per_atom": 2.6, "centre_eV": -5.12, "lower_mark_eV": -9.0, "upper_mark_eV": -1.8}, "H 1s": {"electrons_per_atom": 0.6, "centre_eV": -5.42, "lower_mark_eV": -9.6, "upper_mark_eV": -1.5}, "O 2p": {"electrons_per_atom": 4.6, "centre_eV": -3.65, "lower_mark_eV": -8.2, "upper_mark_eV": -0.5}}, "shares_within_0.3_eV_of_the_valence_band_top_percent": {"O 2p": 67, "C 2p": 20, "H 1s": 11, "the rest": 3}, "shares_within_0.3_eV_of_the_conduction_band_bottom_percent": {"C 2p": 53, "O 2p": 32, "H 1s": 5, "the rest": 9}, "shares_of_the_highest_filled_state_percent": {"O 2p": 69, "C 2p": 19, "H 1s": 10, "the rest": 2}, "shares_of_the_lowest_empty_state_percent": {"C 2p": 48, "O 2p": 28, "H 1s": 10, "the rest": 14}}, "ground_state": {"method": "r²SCAN+rVV10", "program": "our DFT code", "energy_above_hull_meV_per_atom": 228, "magnetic_order": "none"}, "notes_on_the_results": {"notes": ["The remaining notes are on the crystal's structure and ground state.", "Its volume ends 5% smaller than in the measured structure from which it began. The calculation leaves out thermal and zero-point expansion."]}, "run_times": {"this_property": ["Our DFT code, r²SCAN+rVV10 single point with density of states (22 atoms, 120 k-points, 1,056-point k-mesh for the density of states): 51 s on 16 vCPUs (AMD EPYC)."]}}